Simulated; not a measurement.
{"formula": "ZrHSCl", "space_group": "R3m", "property": "refractive index and optical absorption", "method": {"name": "r²SCAN+rVV10 by independent particles, moved to HSE06's gap, without excitons, local fields, phonons or spin–orbit coupling", "program": "dft", "known_error": "In our tests on 54 crystals with direct gaps over 1.2 eV, it missed the refractive index measured below the gap by 3% on average, while Abbe numbers were about a quarter too high, and absorption near the edge was often only half the measured."}, "notes": ["Local fields would lower the index and the absorption most for light polarised perpendicular to its layers. In our tests on four layered semiconductors, that index less the one within the layers was 0.2 to 0.6 too high, so a large birefringence may be half the real one, and a small one many times too small or of the wrong sign.", "The onsets share the error of HSE06's gap. In our tests on 150 semiconductors to which it gave 1 to 4 eV, HSE06 missed the measured gap by 0.3 eV on average, and was up to about 1 eV too narrow in ionic ones.", "Coordinates of k are in the reciprocal axes of the conventional cell.", "The remaining notes are on the crystal's structure and ground state.", "The gap in r²SCAN+rVV10 is typically 20 to 30% too narrow, by our tests."], "caution": "Some of these results are doubtful; see the notes after them.", "values": {"refractive_index_at_long_wavelengths": 2.54, "electronic_permittivity": 6.46, "refractive_index_at_589_nm": 2.72, "refractive_index_at_589_nm_by_polarisation": {"across c": 2.84, "along c": 2.45}, "birefringence_at_long_wavelengths": 0.291, "birefringence_at_589_nm": 0.392, "abbe_number": 9.8, "onset_of_direct_absorption_at_1_per_μm_eV": 3.09, "onset_above_band_gap_eV": 0.1, "onset_of_direct_absorption_at_10_per_μm_eV": 3.13, "direct_absorption_at_589_nm_per_μm": 0, "efficiency_of_an_ideal_solar_cell_0.5_μm_thick_by_direct_absorption_percent": 3.5}, "structure": {"cell": {"a": 3.5, "c": 19.222}, "sites": [["Zr", "3a", 0, 0, 0], ["H", "3a", 0, 0, 0.3382], ["S", "3a", 0, 0, 0.5838], ["Cl", "3a", 0, 0, 0.7595]], "relaxed_in": "r²SCAN+rVV10", "starting_structure": "a calculated one from the Alexandria database"}, "ground_state": {"method": "r²SCAN+rVV10", "program": "dft", "energy_above_hull_meV_per_atom": 0, "magnetic_order": "none"}, "notes_on_the_results": {"notes": ["Every transition is moved up by 0.59 eV, which makes the least direct gap 3.09 eV, as in HSE06. The band gap in HSE06 is 2.99 eV, and without phonons nothing is absorbed between the two.", "The transition across r²SCAN+rVV10's least direct gap, at a point near k = (0.14, 0, 0.28), is allowed: its Kane energy 2|p|²/m is 1.03 eV, as a mean over polarisations (1.2 across c and 0.75 along c).", "Up to 10 eV, the mean ε₂, smoothed by 0.1 eV, has 5 peaks, of which the lowest in energy and the most prominent are 5.2 at 3.3 eV, 11 at 5.2 eV, 11 at 6.7 eV and 5.1 at 9.5 eV.", "Sunlight (AM1.5G) offers 1.9 mA/cm² above the band gap of 2.99 eV, of which a film 500 nm thick on a mirror, with no reflection at its front, absorbs 1.4 by direct transitions. With only the radiative loss of a perfect absorber with that gap, a film's efficiency would be 3.5%.", "Spin–orbit coupling, which is left out, narrows the band gap by 0.05 eV, and may move the onsets by as much."]}, "run_times": {"this_property": ["HSE06 single point with band energies (4 atoms, 196 k-points, bands at 3 k-points): 9 s on 16 vCPUs (AMD EPYC).", "r²SCAN+rVV10 single point with independent-particle optics (4 atoms, 256 k-points, 33 bands, k·p interpolation between the k-points): 14 s on 4 vCPUs (Intel Xeon).", "r²SCAN+rVV10 single point with independent-particle optics (4 atoms, 256 k-points, 1 k-point for the optics, 13 empty bands): 11 s on 4 vCPUs (Intel Xeon).", "Together these used 4.1 vCPU-minutes."]}}